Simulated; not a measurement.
{"formula": "CaNiSb", "space_group": "I4_1md", "property": "plasma frequency and Fermi velocity", "method": {"name": "r²SCAN", "program": "The DFT code and BoltzTraP2 26.3.1", "known_error": "In our tests on 28 metals, its plasma frequencies missed the measured ones by 13% in the median and were mostly too high, most of all in the magnets Fe and FeSn, at 1.7 and 2.6 times the measured."}, "notes": ["BoltzTraP2 interpolated the bands from 330 irreducible k-points. The sums over the Fermi surface are at 300 K, without spin–orbit coupling. The plasma frequency is Drude's, unscreened. All electrons are taken to have one mean free path λ, which isn't calculated. Correlations that make electrons heavier are left out."], "caution": "The crystal's structure or ground state is in some doubt; see the notes after the results.", "structure": {"cell": {"a": 4.291, "c": 14.765}, "sites": [["Ca", "4a", 0, 0, 0], ["Ni", "4a", 0, 0, 0.4158], ["Sb", "4a", 0, 0, 0.5829]], "relaxed_in": "r²SCAN", "starting_structure": "a calculated one from the Alexandria database"}, "values": {"plasma_frequency_eV": 3.7, "rms_fermi_velocity_1e5_m_per_s": 5.08, "resistivity_times_mean_free_path_1e-16_ohm_m2": 18.7, "lowest_plasma_frequency_eV": 3.68, "highest_plasma_frequency_eV": 3.75, "resistivity_times_mean_free_path_along_best_axis_1e-16_ohm_m2": 17.7, "resistivity_times_mean_free_path_along_worst_axis_1e-16_ohm_m2": 21.0}, "ground_state": {"method": "r²SCAN", "program": "dft", "energy_above_hull_meV_per_atom": 46, "magnetic_order": "none"}, "notes_on_the_results": {"notes": ["The plasma frequency is 3.68 eV in the ab plane and 3.75 along c, with a root mean square of 3.70. On their own k-mesh, these sums have 0.46 states per eV and atom at the Fermi level.", "The resistivity times λ is 17.7 × 10⁻¹⁶ Ω m² in the ab plane and 21.0 along c, with a harmonic mean of 18.7.", "The remaining notes are on the crystal's structure and ground state.", "Another structure of this formula, one built by analogy with a form of CaPdSb, in space group Pnma, lies 31 meV per atom below the crystal."]}, "run_times": {"this_property": ["r²SCAN single point with band energies, 2 runs (6 atoms, 400 k-points): 16 s (bands at 60 k-points) and 34 s (bands at 161 k-points) on 4 vCPUs (AMD EPYC).", "r²SCAN single point with band energies, 3 runs (6 atoms, 400 k-points): from 10 s to 18 s (both of those: bands at 320 k-points) on 16 vCPUs (AMD EPYC), summing to 39 s.", "BoltzTraP2, band interpolation and Boltzmann transport, 3 runs (6 atoms, 7 bands): from 5 s (161 irreducible k-points) to 6 s (60 irreducible k-points) on 4 vCPUs (Intel Xeon), summing to 16 s.", "Together these used 15 vCPU-minutes."]}}